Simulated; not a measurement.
{"material": "amorphous In₈₇Zn₁₃ oxide", "nominal_atomic_percent": {"In": 35.73, "O": 58.93, "Zn": 5.34}, "how_its_cells_were_made": "The learned potential PET-MAD-S 1.6 cooled 6 melts of about 101 atoms (starting temperature 3100 to 3400 K) at 69 to 76 K/ps, with its pressure corrected to DFT's, to 45% of their starting temperature, and then to 300 K in a few ps. VASP, in r²SCAN+rVV10 without spin, then relaxed each glass's atoms and volume at 0 K. Springs kept the hot anions from pairing. So fast a quench leaves more disorder than a real glass has, and the composition may really crystallise or unmix.", "cell": "Number 1 of 6. One cell's values scatter about the glass's.", "atoms_in_the_cell": {"In": 36, "O": 59, "Zn": 5}, "structure": {"method": "A learned potential's quench, last relaxed in r²SCAN+rVV10 by our DFT code.", "cubic_cell_side_angstrom": 11.002, "positions_angstrom": {"In": [[4.0, 8.17, 6.22], [9.53, 10.0, 8.37], [9.38, 0.09, 0.38], [4.91, 6.13, 9.69], [8.26, 5.85, 2.4], [4.11, 1.38, 6.23], [10.68, 10.71, 3.46], [5.96, 3.84, 7.4], [6.41, 0.31, 8.75], [1.93, 8.32, 3.28], [0.44, 3.02, 0.78], [9.54, 7.98, 5.09], [5.55, 3.28, 3.79], [1.03, 1.41, 8.94], [4.75, 9.18, 0.6], [8.88, 2.44, 3.44], [7.7, 6.98, 7.83], [1.9, 1.78, 3.33], [4.02, 10.47, 3.37], [7.63, 9.61, 2.76], [7.4, 7.92, 10.72], [6.85, 9.96, 5.74], [10.17, 5.48, 10.26], [9.37, 4.43, 6.89], [0.58, 6.82, 7.43], [5.12, 6.68, 2.69], [3.57, 9.31, 8.78], [1.09, 9.92, 6.19], [0.12, 5.25, 3.76], [0.58, 2.37, 6.09], [6.31, 1.16, 1.02], [3.55, 1.58, 10.84], [1.33, 9.96, 0.27], [1.97, 6.57, 0.22], [3.12, 5.07, 4.97], [2.31, 4.23, 8.36]], "O": [[9.55, 4.26, 2.77], [9.6, 6.05, 8.32], [2.08, 2.92, 9.97], [0.15, 3.4, 7.88], [7.52, 7.92, 5.91], [1.83, 6.37, 3.89], [5.83, 1.73, 7.27], [4.71, 6.74, 4.94], [4.07, 4.87, 3.07], [1.44, 3.59, 4.48], [2.52, 0.04, 9.75], [2.15, 8.59, 7.39], [7.94, 8.76, 8.9], [1.12, 6.01, 9.35], [4.69, 7.54, 8.12], [3.83, 1.41, 4.16], [5.31, 9.86, 9.7], [10.36, 5.93, 5.72], [8.96, 6.74, 0.55], [3.93, 8.45, 2.46], [8.78, 10.02, 4.51], [7.08, 7.57, 2.91], [2.19, 5.59, 6.79], [2.92, 9.42, 4.88], [7.28, 5.28, 6.57], [7.14, 2.1, 4.52], [0.31, 8.97, 4.45], [5.56, 7.23, 0.55], [6.0, 10.23, 3.9], [9.83, 6.96, 3.26], [2.41, 2.03, 7.23], [0.96, 0.65, 4.94], [8.0, 3.11, 7.86], [9.66, 9.71, 1.92], [6.71, 5.07, 3.52], [4.42, 0.15, 1.35], [4.42, 4.41, 8.6], [3.6, 5.38, 0.13], [0.03, 0.27, 7.54], [7.0, 9.79, 0.78], [8.34, 0.68, 9.69], [5.45, 2.89, 1.76], [10.49, 9.56, 10.25], [9.67, 3.54, 10.71], [10.42, 8.57, 6.99], [6.97, 6.11, 9.54], [5.53, 1.68, 10.17], [1.74, 10.56, 2.37], [4.61, 3.63, 5.67], [8.17, 1.1, 1.87], [9.59, 2.74, 5.51], [2.46, 2.55, 1.49], [1.04, 8.05, 1.36], [0.55, 5.15, 0.99], [2.91, 8.48, 10.62], [0.2, 1.07, 10.93], [4.85, 10.19, 6.75], [7.92, 10.98, 7.16], [10.78, 1.73, 2.67]], "Zn": [[6.63, 6.3, 5.06], [10.18, 7.89, 1.55], [7.92, 1.78, 6.31], [3.84, 3.99, 1.39], [8.76, 2.54, 9.46]]}}, "density": {"method": "The volume that VASP's r²SCAN+rVV10 gave after the learned potential's quench.", "known_error": "It was 4% from the measured density (root mean square) in 45 oxide glasses and dense films.", "g_per_cm3": 6.74}, "thermal_conductivity": {"method": "Calculated by the harmonic theory of Allen and Feldman, in r²SCAN+rVV10 without spin, by our plane-wave PAW DFT code. That relaxed the cell's atoms again at its volume, to 0.003 eV/Å, and found its force constants by perturbation theory, at 500 eV and Γ. They were interpolated to 4×4×4 wavevectors, with the long-ranged forces of the Born charges. A mode's diffusivity sums its couplings to the others by the heat flux, and we gave that sum's delta function a Gaussian's standard deviation of 0.96 meV, which is four spacings of the lower half of the modes. The modes have Bose–Einstein statistics, and the structure is frozen at every temperature. Anharmonicity, the long free paths of sound waves, any electrons' heat and a film's interfaces are left out.", "known_error": "It usually reads low, and it failed its check on films. For about 55 bulk oxide glasses at room temperature, it gave a median 0.8 of the measured value, and 0.65 to 1.1 for eight in ten. About a quarter of those were measured as diffusivities, which we multiplied by our own heat capacities. For 19 oxide and nitride films the median was 0.8 too, but that range was 0.5 to 1.6, and it predicted the changes between one laboratory's films no better than assuming none. In–Zn and In–Ga–Zn oxides read 0.45 to 0.75, and no oxide of Hf or Zr could be checked. Other temperatures are nearly unchecked, and the cold values can be much lower still, as Si₃N₄'s was at 100 K.", "at_300_k_w_per_m_k": 0.769, "along_x_y_and_z_at_300_k_w_per_m_k": [0.781, 0.719, 0.808], "by_temperature_w_per_m_k": {"100 K": 0.444, "150 K": 0.576, "200 K": 0.666, "250 K": 0.728, "300 K": 0.769, "400 K": 0.819, "500 K": 0.846, "600 K": 0.862}}, "dielectric_response": {"method": "Perturbation theory in r²SCAN+rVV10 by our DFT code, on a shifted 2×2×2 mesh, with the ions' part from the harmonic modes at Γ. One soft mode can dominate that part in a cell.", "known_error": "These weren't themselves checked against measurements. In 356 oxide cells both constants were a median 2% above those of a method in VASP, whose static constant erred by about 25% against measured oxides. That one was 1.6 to 1.8 times too high for five of nine films with much La or Zr, and only 0.4 to 0.6 of the four highest measured constants, those of Nb₂O₅, SrTa₂O₆, LaLuO₃ and a bismuth borate.", "electronic_dielectric_constant": 4.57, "static_dielectric_constant": 15.9, "mean_born_charges_e": {"In": 3.24, "O": -2.16, "Zn": 2.11}}, "run_times": ["r²SCAN+rVV10 relaxation, perturbation theory with a field and Allen–Feldman sums in our DFT code (100 atoms): 696 s on 16 vCPUs (AMD EPYC)."]}